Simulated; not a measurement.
{"formula": "CaLa3Si8", "space_group": "P-4m2", "property": "plasma frequency and Fermi velocity", "method": {"name": "r²SCAN", "program": "The DFT code and BoltzTraP2 26.3.1", "known_error": "In our tests on 28 metals, its plasma frequencies missed the measured ones by 13% in the median and were mostly too high, most of all in the magnets Fe and FeSn, at 1.7 and 2.6 times the measured."}, "notes": ["BoltzTraP2 interpolated the bands from 528 irreducible k-points. The sums over the Fermi surface are at 300 K, without spin–orbit coupling. The plasma frequency is Drude's, unscreened. All electrons are taken to have one mean free path λ, which isn't calculated. Correlations that make electrons heavier are left out."], "structure": {"cell": {"a": 4.38, "c": 13.526}, "sites": [["Ca", "1a", 0, 0, 0], ["La", "1c", 0.5, 0.5, 0.5], ["La", "2g", 0, 0.5, 0.2474], ["Si", "2e", 0, 0, 0.4142], ["Si", "2f", 0.5, 0.5, 0.0852], ["Si", "2g", 0, 0.5, 0.6658], ["Si", "2g", 0, 0.5, 0.8371]], "relaxed_in": "r²SCAN", "starting_structure": "a calculated one from the Materials Project"}, "values": {"plasma_frequency_eV": 4.01, "rms_fermi_velocity_1e5_m_per_s": 5.84, "resistivity_times_mean_free_path_1e-16_ohm_m2": 19.7, "lowest_plasma_frequency_eV": 3.07, "highest_plasma_frequency_eV": 4.4, "resistivity_times_mean_free_path_along_best_axis_1e-16_ohm_m2": 17.1, "resistivity_times_mean_free_path_along_worst_axis_1e-16_ohm_m2": 28.1}, "ground_state": {"method": "r²SCAN", "program": "dft", "energy_above_hull_meV_per_atom": 3, "magnetic_order": "none"}, "notes_on_the_results": {"notes": ["The plasma frequency is 4.40 eV in the ab plane and 3.07 along c, with a root mean square of 4.01. On their own k-mesh, these sums have 0.39 states per eV and atom at the Fermi level.", "The resistivity times λ is 17.1 × 10⁻¹⁶ Ω m² in the ab plane and 28.1 along c, with a harmonic mean of 19.7."]}, "run_times": {"this_property": ["r²SCAN single point with band energies, 7 runs (12 atoms, 243 k-points): from 11 s (bands at 44 k-points) to 44 s (bands at 320 k-points) on 16 vCPUs (AMD EPYC), summing to 3.5 min.", "BoltzTraP2, band interpolation and Boltzmann transport, 4 runs (12 atoms, 5 bands): from 5 s (44 irreducible k-points) to 7 s (528 irreducible k-points) on 4 vCPUs, summing to 23 s.", "Together these used 58 vCPU-minutes."]}}